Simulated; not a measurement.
{"formula": "Mn3ReO6", "space_group": "P1", "property": "magnetic ground state among collinear orders", "method": {"name": "r²SCAN+U (U = 1.7 eV on Mn)", "program": "dft", "known_error": "On oxides and halides with a U in our tests, it told rightly whether a magnet has a net moment or is an antiferromagnet in 158 of 184, missed measured ordered moments by 0.3 μB on average, and gave an order to 10 of 11 that really have none. Its competing phases and elements may have used one too. Put on one zero, their energies agreed within 0.13 meV per atom in nine of ten, but about one magnetic run in fifty ended in another state."}, "notes": ["The moments are spins alone, and a site's is that within a sphere whose radius is about 0.4 of its atom's shortest bond. That holds only a third to three quarters of a 4d or 5d ion's spin.", "A label such as Mn5 counts that element's sites, in the structure's order.", "The values with spin–orbit coupling rest on a further run, with no atom moved and the spins started along c. All the others leave it out.", "The polarisation is averaged over about 0.1 eV.", "The magnetic orders were compared without spin–orbit coupling, which is strong on Re, and can change which is lowest."], "caution": "Some of these results are doubtful; see the notes after them.", "structure": {"cell": {"a": 5.293, "b": 5.376, "c": 7.735, "alpha": 89.73, "beta": 89.6, "gamma": 89.87}, "sites": [["Mn", "1a", 0, 0, 0], ["Mn", "1a", 0.0014, 0.9137, 0.4862], ["Mn", "1a", 0.4803, 0.5047, 0.9852], ["Mn", "1a", 0.4841, 0.4125, 0.5009], ["Mn", "1a", 0.4945, 0.9624, 0.7403], ["Mn", "1a", 0.99, 0.4515, 0.2383], ["Re", "1a", 0.4999, 0.9465, 0.2339], ["Re", "1a", 0.9854, 0.4634, 0.7361], ["O", "1a", 0.1086, 0.5326, 0.4964], ["O", "1a", 0.1377, 0.7652, 0.798], ["O", "1a", 0.2, 0.7564, 0.1628], ["O", "1a", 0.3003, 0.2935, 0.79], ["O", "1a", 0.3326, 0.2321, 0.158], ["O", "1a", 0.379, 0.0272, 0.4677], ["O", "1a", 0.6216, 0.8838, 0.9966], ["O", "1a", 0.6377, 0.6384, 0.3017], ["O", "1a", 0.6793, 0.6376, 0.675], ["O", "1a", 0.8176, 0.1036, 0.2835], ["O", "1a", 0.8358, 0.1697, 0.6568], ["O", "1a", 0.8666, 0.3875, 0.9677]], "relaxed_in": "r²SCAN+U (U = 1.7 eV on Mn)", "starting_structure": "a calculated one from the Materials Project"}, "values": {"magnetic_order": "ferrimagnetic", "kind_of_order_is_decided_in_this_method": false, "net_moment_μB_per_formula_unit": 1.0, "magnetisation_T": 0.11, "site_moments_μB": {"Mn5": -4.06, "Mn6": -4.06, "Mn2": -4.12, "Mn1": 4.15, "Mn4": 4.13, "Mn3": 4.18, "Re1": 0.41, "Re2": 0.39, "O7": 0.04, "O12": 0.03, "O4": 0.07, "O9": 0.05, "O3": 0.05, "O10": 0.05, "O2": -0.04}, "spin_polarisation_at_fermi_level_percent": 100, "whole_band_gap_of_the_insulating_spin_eV": 1.06, "with_spin_orbit": {"sizes_of_spin_moments_μB": {"Mn": {"from": 4.05, "to": 4.18}, "Re": 0.38}, "net_spin_moment_μB_per_formula_unit": 0.96}, "without_it_on_the_same_k_points": {"sizes_of_spin_moments_μB": {"Mn": {"from": 4.06, "to": 4.18}, "Re": 0.4}, "net_spin_moment_μB_per_formula_unit": 1.0}, "list_of_orders": [{"order": "the ground state's order (spins opposed in 3/4 of the Mn–Mn pairs at 3.09 Å, 1/4 of the Mn–Re pairs at 3.24 Å, all at 3.77 Å, half of the Mn–Mn pairs at 3.80 Å and all of the Mn–Re pairs at 3.89 Å)", "energy_meV_per_magnetic_atom": -34}, {"order": "spins opposed in all of the Mn–Mn pairs at 3.09 Å, none of the Mn–Re pairs at 3.24 Å, all at 3.77 Å, none of the Mn–Mn pairs at 3.80 Å and all of the Mn–Re pairs at 3.89 Å", "energy_meV_per_magnetic_atom": -33}, {"order": "spins opposed in all of the Mn–Mn pairs at 3.09 Å, half of the Mn–Re pairs at 3.24 Å, half at 3.77 Å, 2/3 of the Mn–Mn pairs at 3.80 Å and half of the Mn–Re pairs at 3.89 Å", "energy_meV_per_magnetic_atom": -33}, {"order": "Mn opposed to Re (spins opposed in none of the Mn–Mn pairs at 3.09 Å, all of the Mn–Re pairs at 3.24 Å, all at 3.77 Å, none of the Mn–Mn pairs at 3.80 Å and all of the Mn–Re pairs at 3.89 Å) (0.3 μB on Re)", "energy_meV_per_magnetic_atom": -15.2}, {"order": "parallel spins (0.6 μB on Re)", "energy_meV_per_magnetic_atom": 0}]}, "measured": ["The measured ordered moment of its Mn atoms is 4.5 μB, the largest, on the perovskite's A sites, at 10 K, by neutron diffraction, on a powder, for the crystal whose published structure has space group P2_1/c (Arévalo-López et al., 2016). The order that was measured isn't listed here, so this moment says nothing for or against the calculated order.", "An ordered moment that is measured by neutrons includes the orbital part, and in an antiferromagnet is lowered by zero-point fluctuations of the spins, while a calculated one is the spin within a sphere."], "ground_state": {"method": "r²SCAN+U", "program": "dft", "energy_above_hull_meV_per_atom": 31}, "notes_on_the_results": {"notes": ["By their coarse meshes of k-points, the list's energies can be several meV off.", "The crystal's relaxation began in space group P2_1/c with 20 atoms in the primitive cell, and didn't keep that symmetry.", "The magnetic order is undecided, since the lowest states are too close to rank with confidence. One of them has a net moment of 4.0 μB per formula unit, and the values are for another. Spins are opposed in all of the Mn4–Mn5 pairs at 3.04 Å and in all of the Mn1–Mn6 pairs at 3.06 Å. The pairs that O bridges at over 140° are Mn–O–Re at 3.80 Å (140 to 141°), all opposed.", "This is the lowest state found from 53 collinear starts. The list's distances and energies, per Mn or Re atom, are from rougher runs with fewer k-points, on the structure relaxed from parallel spins. With the two compared states relaxed and with the full k-points, this state lies 40 meV per Mn or Re atom below parallel spins. The list leaves out further states, from −33 up.", "The electrons with a U may settle in several states, and this is the lowest that a search found in this cell.", "It is a half-metal, with its gap in the minority spin.", "The crystal comes out as a metal with its U, which suits insulators: a U favours moments, and an order of charges or orbitals that would open a gap can be missed."]}}